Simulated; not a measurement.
{"material": "amorphous SiO₂/largely crystalline HfO₂ with an oxide layer of 75% Al and 25% Ho", "family": "dipole layers between amorphous silica and largely crystalline hafnia", "design": {"dopant": "Al", "codopant": "Ho", "share": 25}, "added_cations_1e14_per_cm2": {"Al": 5.44, "Ho": 1.81}, "method": "Learned potentials made this structure. NEP89 quenched the two films, and PET-MAD relaxed them, and then, with every mass set to 25 u, melted the middle of the stack at 5000 K, held it at 3200 K for 4.5 ps, cooled it to 1400 K in 9 ps and then to 100 K, and relaxed it. r²SCAN in our DFT code at 500 eV (PAW, Γ point, dipole correction) then relaxed it for up to 12 steps, towards 0.12 eV/Å. Atoms tagged 0 stayed where the potentials put them, and those tagged 2 moved as one body. The undoped stacks' and crystalline oxides' values were calculated beforehand in our DFT code, with the same PAW files. A threshold shift is the vacuum step of a blank, which is the same stack with a layer of HfO₂, less this stack's. The learned potential is poor for open 4f shells, so it melted Y in place of Ho, and only the DFT relaxation tells the two apart. There Ho is trivalent, with its 4f electrons held in the core, so their levels are left out of the gap.", "check_against_measurements": "This method missed its check: for six elements, differences between mean shifts were 0.32 V off, where 0.25 was allowed and predicting no change gives 0.44. That supports a large change's direction, and not its size. The other quantities are unchecked. Measured with Al alone, in other stacks: +40 mV for each 10¹⁴/cm² (Suarez-Segovia et al., IEEE Electron Device Letters), and +0.12 V for 0.56 nm of its oxide (Zheng et al., IEEE Transactions on Electron Devices, 2022). No measured shift was compared for Ho.", "limits": "There is no silicon channel, gate metal or fixed charge, and the layer was put at the interface by hand. The potentials have no explicit long-range electrostatics. PET-MAD's energies favour large dipoles more than r²SCAN's do, so it probably exaggerates differences between layers. The slab's free faces can set its gap. The melt's height is fixed by an assumed volume for each oxide, which the added thickness mostly repeats.", "note": "This is one small glass. Its step scatters from glass to glass by 0.6 to 1.2 V, depending on the layer, so only the mean of many is a prediction. A state's shares are as our DFT code divides it among the atoms, and another division would give other shares.", "caution": "Some of these results are doubtful; see the notes after them.", "zero_of_the_shifts": "The blank only adds HfO₂ to HfO₂, which should shift nothing, yet its vacuum step lies 0.26 ± 0.05 V from that of the stack with no layer, for an unknown cause. So the zero of these shifts is unsure by about that much, and those from the blank were mostly more negative than the measured ones.", "threshold_shift_of_all_cells_V": {"mean": 0.084, "standard_error": 0.072, "cells": 127, "mean_from_the_stack_with_no_layer": 0.348}, "r2SCAN": {"vacuum_step_hafnia_less_silica_eV": -1.333, "slab_gap_eV": 3.907, "highest_filled_state_shares": {"O": 0.94, "Si": 0.04, "Hf": 0.0, "Al": 0.01, "Ho": 0.02}, "lowest_empty_state_shares": {"O": 0.41, "Si": 0.0, "Hf": 0.59, "Al": 0.0, "Ho": 0.0}, "threshold_shift_V": -0.095, "largest_force_left_eV_per_angstrom": 0.098, "dopants": {"Al": {"effective_coordination_number": 4.37, "oxygen_bond_angstrom": 1.815, "share_of_its_oxygens_on_Si": 0.63, "share_of_its_oxygens_on_Hf": 0.52}, "Ho": {"effective_coordination_number": 5.33, "oxygen_bond_angstrom": 2.289, "share_of_its_oxygens_on_Si": 0.5, "share_of_its_oxygens_on_Hf": 0.5}}, "Si_O_Si_bridges": 38, "oxygens_on_one_Si": 20, "O_O_bonds": 0}, "structure_from_the_learned_potentials": {"cell_angstrom": [10.5, 10.5, 29.0], "elements": "O Si Si Si O O O Si O O O Si Si O Si O Si Si Si O Si O O Si O O O Si Si O O O O O Si O O Si O O Si O O O O Si O O Si O O O O Si O Si O O O Si Si O O Si O O O O O O O O O O O O O O O Hf O O O Hf O O O Hf O O Hf O Hf O O O O Hf O O O Hf O O Hf O O Hf Hf Hf O O O Hf O Hf O O O O O Hf Hf Hf Hf O O O Hf Hf O O Hf O O O Hf Hf Hf O Hf O O O O O O O Al O Al Al Ho O O O O Ho O Al O Al O Al", "tags": "00111100000110111001000110100110001110100111110011010100111110001101111012212111111212121221211121122221122121122121221212122111122212221121222111111111111111111111", "positions_angstrom": [[3.377, 3.662, 6.107], [4.443, 4.417, 7.091], [6.855, 6.247, 9.249], [4.353, 7.643, 11.989], [7.44, 4.463, 12.049], [0.776, 6.328, 12.341], [4.053, 10.207, 8.555], [3.452, 9.07, 7.553], [10.32, 10.194, 5.92], [0.429, 7.787, 7.204], [9.6, 4.135, 7.418], [3.266, 5.773, 15.211], [4.7, 10.084, 10.103], [0.727, 4.237, 5.463], [6.515, 2.978, 14.977], [2.931, 6.924, 11.458], [1.364, 7.6, 11.495], [1.226, 7.245, 8.552], [0.24, 4.218, 8.537], [6.99, 1.387, 15.398], [5.361, 7.169, 7.035], [0.87, 9.965, 8.375], [9.397, 2.346, 5.43], [8.15, 8.421, 13.454], [0.801, 1.285, 10.434], [4.699, 8.564, 6.648], [7.51, 1.556, 11.656], [9.644, 3.925, 5.831], [10.428, 0.563, 9.05], [3.186, 5.27, 13.713], [9.046, 0.127, 9.891], [4.219, 6.012, 6.968], [7.773, 5.666, 8.063], [6.551, 6.678, 6.043], [2.298, 0.765, 14.585], [6.017, 2.813, 13.436], [10.234, 3.604, 9.92], [0.819, 9.331, 6.875], [3.639, 0.429, 10.964], [2.749, 7.837, 8.39], [1.814, 3.294, 6.31], [7.724, 6.719, 10.512], [3.948, 8.365, 13.335], [4.796, 5.908, 15.902], [5.621, 6.611, 12.239], [0.266, 2.79, 11.252], [6.019, 4.172, 6.698], [0.948, 5.666, 8.648], [7.724, 0.103, 10.953], [6.321, 10.416, 10.114], [9.992, 1.498, 7.797], [1.442, 9.128, 11.948], [1.41, 1.772, 5.899], [4.676, 4.114, 10.122], [2.364, 9.515, 6.424], [7.235, 5.285, 6.553], [2.41, 7.122, 15.438], [1.218, 3.807, 12.072], [0.71, 7.709, 10.006], [6.66, 2.904, 11.96], [7.133, 6.11, 11.918], [4.112, 3.984, 8.615], [5.928, 7.349, 8.563], [10.37, 1.303, 6.216], [5.854, 5.217, 9.941], [1.682, 1.848, 15.601], [1.483, 3.366, 7.908], [7.962, 9.438, 12.134], [4.72, 8.584, 10.741], [5.563, 2.914, 10.777], [3.484, 4.461, 11.052], [8.346, 4.826, 5.436], [3.895, 0.414, 14.598], [3.427, 5.519, 21.753], [10.426, 0.268, 21.75], [8.624, 6.832, 19.818], [6.926, 8.046, 21.563], [8.2, 2.904, 17.396], [9.606, 2.673, 12.323], [6.243, 7.475, 16.171], [1.454, 4.307, 19.955], [8.196, 4.269, 19.668], [1.724, 0.961, 19.916], [10.427, 4.045, 23.139], [7.572, 5.816, 17.047], [8.675, 2.751, 23.51], [3.527, 5.684, 18.319], [1.677, 1.382, 22.032], [4.037, 0.647, 17.257], [5.176, 8.004, 23.518], [3.427, 4.044, 23.135], [6.905, 0.897, 18.178], [5.178, 1.381, 22.033], [3.382, 2.975, 18.31], [10.189, 4.697, 17.755], [6.013, 7.507, 18.233], [3.425, 2.793, 21.549], [6.994, 2.624, 19.266], [5.105, 6.341, 20.091], [1.68, 5.192, 23.569], [3.427, 0.266, 21.747], [8.677, 6.637, 22.05], [1.676, 2.751, 23.503], [4.364, 9.423, 19.299], [1.112, 3.465, 16.58], [8.677, 10.448, 23.566], [10.428, 5.521, 21.757], [3.603, 0.854, 19.096], [10.426, 9.301, 23.145], [3.678, 7.539, 19.305], [2.788, 4.505, 16.184], [5.177, 2.75, 23.504], [10.419, 2.796, 21.551], [10.448, 9.147, 16.095], [5.177, 5.19, 23.568], [10.465, 0.459, 18.918], [10.418, 8.048, 21.564], [8.674, 8.005, 23.525], [6.854, 8.259, 14.401], [6.925, 2.794, 21.55], [0.417, 2.289, 18.125], [8.676, 1.384, 22.035], [6.982, 5.842, 19.01], [5.179, 6.633, 22.046], [6.928, 4.043, 23.138], [8.907, 1.714, 19.866], [5.228, 1.621, 19.97], [9.529, 0.284, 16.879], [5.327, 0.086, 15.989], [3.427, 9.3, 23.142], [6.929, 5.52, 21.755], [1.678, 10.446, 23.563], [10.316, 7.82, 19.121], [5.176, 10.446, 23.564], [1.674, 8.005, 23.517], [8.679, 5.192, 23.57], [3.328, 4.3, 19.75], [10.116, 3.619, 19.457], [6.927, 9.299, 23.144], [6.869, 9.376, 16.796], [1.677, 6.634, 22.047], [6.928, 0.266, 21.75], [3.424, 8.044, 21.561], [9.128, 9.469, 19.403], [1.756, 9.724, 15.13], [9.423, 8.797, 14.395], [1.727, 7.184, 19.815], [10.242, 4.195, 15.339], [2.379, 5.166, 12.179], [4.557, 8.681, 15.981], [8.726, 4.446, 16.537], [3.178, 8.596, 14.865], [9.675, 4.592, 13.272], [1.799, 1.071, 13.099], [5.332, 3.222, 16.032], [8.261, 6.773, 12.944], [5.737, 4.16, 18.626], [6.873, 9.375, 19.081], [7.772, 4.015, 14.979], [2.054, 0.232, 11.625], [0.959, 9.417, 18.127], [8.03, 1.219, 16.838], [9.914, 7.625, 17.181], [4.437, 4.287, 17.139]]}, "structure_after_r2SCAN": {"cell_angstrom": [10.5, 10.5, 29.0], "elements": "O Si Si Si O O O Si O O O Si Si O Si O Si Si Si O Si O O Si O O O Si Si O O O O O Si O O Si O O Si O O O O Si O O Si O O O O Si O Si O O O Si Si O O Si O O O O O O O O O O O O O O O Hf O O O Hf O O O Hf O O Hf O Hf O O O O Hf O O O Hf O O Hf O O Hf Hf Hf O O O Hf O Hf O O O O O Hf Hf Hf Hf O O O Hf Hf O O Hf O O O Hf Hf Hf O Hf O O O O O O O Al O Al Al Ho O O O O Ho O Al O Al O Al", "tags": "00111100000110111001000110100110001110100111110011010100111110001101111012212111111212121221211121122221122121122121221212122111122212221121222111111111111111111111", "positions_angstrom": [[3.377, 3.662, 6.107], [4.443, 4.417, 7.091], [6.878, 6.276, 9.235], [4.408, 7.715, 11.93], [7.543, 4.566, 11.916], [0.822, 6.43, 12.308], [4.053, 10.207, 8.555], [3.452, 9.07, 7.553], [10.32, 10.194, 5.92], [0.429, 7.787, 7.204], [9.6, 4.135, 7.418], [3.339, 6.088, 15.081], [4.744, 10.139, 10.067], [0.727, 4.237, 5.463], [6.598, 3.301, 14.812], [2.977, 7.007, 11.382], [1.413, 7.687, 11.455], [1.226, 7.245, 8.552], [0.24, 4.218, 8.537], [7.073, 1.725, 15.237], [5.361, 7.169, 7.035], [0.87, 9.965, 8.375], [9.397, 2.346, 5.43], [8.24, 8.557, 13.335], [0.814, 1.316, 10.396], [4.699, 8.564, 6.648], [7.588, 1.638, 11.598], [9.644, 3.925, 5.831], [10.428, 0.563, 9.05], [3.225, 5.478, 13.629], [9.05, 0.147, 9.841], [4.219, 6.012, 6.968], [7.773, 5.666, 8.063], [6.551, 6.678, 6.043], [2.382, 1.049, 14.4], [6.059, 3.03, 13.3], [10.202, 3.597, 9.905], [0.819, 9.331, 6.875], [3.704, 0.493, 10.937], [2.749, 7.837, 8.39], [1.814, 3.294, 6.31], [7.753, 6.809, 10.464], [4.028, 8.504, 13.244], [4.887, 6.241, 15.709], [5.669, 6.679, 12.207], [0.298, 2.826, 11.24], [6.019, 4.172, 6.698], [0.948, 5.666, 8.648], [7.745, 0.187, 10.88], [6.345, 10.516, 10.048], [9.992, 1.498, 7.797], [1.514, 9.219, 11.883], [1.41, 1.772, 5.899], [4.726, 4.139, 10.094], [2.364, 9.515, 6.424], [7.235, 5.285, 6.553], [2.471, 7.427, 15.302], [1.249, 3.934, 11.941], [0.705, 7.746, 9.991], [6.754, 3.007, 11.848], [7.183, 6.207, 11.875], [4.112, 3.984, 8.615], [5.928, 7.349, 8.563], [10.37, 1.303, 6.216], [5.879, 5.261, 9.93], [1.82, 2.194, 15.375], [1.483, 3.366, 7.908], [8.005, 9.515, 12.014], [4.802, 8.636, 10.681], [5.658, 2.937, 10.668], [3.596, 4.501, 11.088], [8.346, 4.826, 5.436], [3.969, 0.655, 14.372], [3.604, 6.015, 21.522], [10.603, 0.764, 21.519], [8.789, 7.261, 19.616], [7.103, 8.542, 21.332], [8.311, 3.27, 17.171], [9.671, 2.756, 12.349], [6.315, 7.796, 16.028], [1.597, 4.77, 19.704], [8.356, 4.692, 19.436], [1.887, 1.385, 19.689], [10.604, 4.541, 22.908], [7.679, 6.186, 16.844], [8.852, 3.247, 23.279], [3.708, 6.127, 18.109], [1.854, 1.877, 21.802], [4.153, 1.064, 17.034], [5.353, 8.499, 23.287], [3.604, 4.539, 22.904], [7.086, 1.269, 18.027], [5.356, 1.876, 21.802], [3.569, 3.393, 18.163], [10.299, 5.079, 17.496], [6.18, 7.922, 18.056], [3.602, 3.288, 21.318], [7.153, 3.037, 19.043], [5.268, 6.793, 19.876], [1.858, 5.687, 23.338], [3.604, 0.761, 21.516], [8.854, 7.133, 21.819], [1.853, 3.247, 23.272], [4.578, 9.873, 19.067], [1.204, 3.81, 16.338], [8.854, 10.944, 23.336], [10.605, 6.017, 21.526], [3.772, 1.302, 18.885], [10.603, 9.796, 22.914], [3.858, 7.994, 19.061], [2.884, 4.852, 16.09], [5.354, 3.246, 23.274], [10.596, 3.292, 21.321], [10.526, 9.483, 15.914], [5.354, 5.686, 23.337], [10.616, 0.873, 18.708], [10.595, 8.544, 21.333], [8.851, 8.5, 23.294], [6.927, 8.482, 14.252], [7.102, 3.29, 21.319], [0.561, 2.692, 17.903], [8.853, 1.88, 21.804], [7.137, 6.254, 18.833], [5.356, 7.128, 21.815], [7.105, 4.539, 22.907], [9.088, 2.166, 19.649], [5.398, 2.067, 19.753], [9.647, 0.652, 16.661], [5.41, 0.406, 15.782], [3.604, 9.795, 22.911], [7.106, 6.015, 21.524], [1.855, 10.942, 23.333], [10.478, 8.251, 18.934], [5.353, 10.942, 23.334], [1.851, 8.5, 23.286], [8.856, 5.688, 23.34], [3.474, 4.77, 19.556], [10.271, 4.055, 19.218], [7.104, 9.794, 22.913], [6.963, 9.761, 16.581], [1.854, 7.13, 21.816], [7.105, 0.762, 21.519], [3.602, 8.54, 21.33], [9.277, 9.896, 19.209], [1.841, 10.033, 14.98], [9.518, 8.984, 14.236], [1.91, 7.636, 19.6], [10.316, 4.504, 15.11], [2.434, 5.254, 12.11], [4.613, 9.004, 15.882], [8.818, 4.808, 16.313], [3.257, 8.894, 14.74], [9.742, 4.781, 13.078], [1.819, 1.276, 12.922], [5.432, 3.592, 15.861], [8.323, 6.894, 12.88], [5.89, 4.588, 18.436], [7.028, 9.778, 18.884], [7.842, 4.347, 14.767], [2.094, 0.325, 11.524], [1.089, 9.815, 17.915], [8.141, 1.567, 16.644], [10.016, 7.994, 17.026], [4.571, 4.658, 16.981]]}, "notes_on_the_results": {"known_limit": "Where our DFT code holds a lanthanide's 4f shell in the core, it uses pslibrary's PAW files with an added f projector. That projector was set by agreement with VASP, so a repeat in VASP isn't wholly independent. "}, "run_times": ["melt and quench of 2 cells with the learned potential PET-MAD, 64 runs (164 atoms): 3,241 to 6,886 s each on 4 vCPUs (AMD EPYC, Intel Xeon).", "r²SCAN relaxation in our DFT code, 128 runs (164 atoms): 120 to 968 s each on 16 vCPUs (AMD EPYC, Intel Xeon).", "HSE06 single point in our DFT code, 4 runs (164 atoms): 566 to 756 s each on 16 vCPUs (AMD EPYC, Intel Xeon)."]}